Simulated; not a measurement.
{"formula": "Cs3Pb2NpS6", "space_group": "C2/m", "property": "magnetic ground state among collinear orders", "method": {"name": "r²SCAN+rVV10", "program": "dft", "known_error": "On compounds of Ce, Yb and the actinides in our tests, it told rightly whether a magnet has a net moment or is an antiferromagnet in 29 of 41, and gave moments to 30 of 43 that have no magnetic order."}, "notes": ["The moments are spins alone, and a site's is that within a sphere whose radius is about 0.4 of its atom's shortest bond.", "A label such as S1 counts that element's sites, in the structure's order.", "The values with spin–orbit coupling rest on a further run, with no atom moved and the spins started along c. All the others leave it out. A small change in an actinide's spin doesn't show that the coupling matters little.", "A partly filled 5f shell has several states in r²SCAN, and a calculation can end in one that is up to 0.1 eV per atom above the lowest, with another gap and another ranking of the magnetic orders.", "The moments on neptunium are the spins alone, without the orbital moment, which opposes the spin and is usually as large or larger. The real moments on neptunium, and their order, may be quite different, or they may vanish.", "r²SCAN puts the filled 5f levels of neptunium too high and the empty ones too low, so the real gap may be much wider than r²SCAN's.", "With spin–orbit coupling a gap in r²SCAN+rVV10 is usually too narrow, so it needn't be nearer the real one than the gap without."], "caution": "Some of these results are doubtful; see the notes after them.", "values": {"magnetic_order": "antiferromagnetic", "kind_of_order_is_decided_in_this_method": true, "net_moment_μB_per_formula_unit": 0.0, "site_moments_μB": {"Np": [2.42, -2.42], "S1": [0.08, -0.08], "S2": [0.08, -0.08]}, "with_spin_orbit": {"sizes_of_spin_moments_μB": {"Np": 2.21}}, "without_it_on_the_same_k_points": {"sizes_of_spin_moments_μB": {"Np": 2.42}}, "list_of_orders_from_another_structure_or_filling": [{"order": "spins opposed in half of the Np–Np pairs at 7.34 Å, all at 7.36 Å and none at 8.23 Å", "energy_meV_per_magnetic_atom": -13.8}, {"order": "the ground state's order (spins opposed in half of the Np–Np pairs at 7.34 Å, all at 7.36 Å and all at 8.23 Å)", "energy_meV_per_magnetic_atom": -13.5}, {"order": "spins opposed in all of the Np–Np pairs at 7.34 Å, none at 7.36 Å and none at 8.23 Å", "energy_meV_per_magnetic_atom": -9.7}, {"order": "spins opposed in all of the Np–Np pairs at 7.34 Å, none at 7.36 Å and all at 8.23 Å", "energy_meV_per_magnetic_atom": -0.8}, {"order": "parallel spins", "energy_meV_per_magnetic_atom": 0}]}, "structure": {"cell": {"a": 7.356, "b": 12.686, "c": 8.228, "beta": 107.07}, "sites": [["Cs", "2a", 0, 0, 0], ["Cs", "4g", 0, 0.3205, 0], ["Pb", "4h", 0, 0.1647, 0.5], ["Np", "2d", 0, 0.5, 0.5], ["S", "4i", 0.2661, 0, 0.6927], ["S", "8j", 0.2106, 0.3496, 0.6846]], "relaxed_in": "r²SCAN+rVV10", "starting_structure": "a calculated one from the Alexandria database"}, "ground_state": {"method": "r²SCAN+rVV10", "program": "dft", "energy_above_hull_meV_per_atom": 10}, "notes_on_the_results": {"notes": ["By their coarse meshes of k-points, the list's energies can be several meV off.", "The runs in the list of orders had another structure, spin state or filling of the orbitals than the ground state, so their energies don't measure the coupling of its spins.", "Spins are opposed in half of the Np–Np pairs at 7.33 Å and in all at 7.36 Å. The spins form alternating (1 1 −1) layers, 5.6 Å apart. With its spins parallel, the net moment is 2.00 μB per formula unit, which counts the spin outside the spheres too.", "This is the lowest state found from seven collinear starts. The list's distances and energies, per Np, are from rougher runs with fewer k-points, on the structure to which parallel spins first relaxed. With the two compared states relaxed and with the full k-points, this state lies 2.3 meV per Np below parallel spins. The order that is lowest in the list has no final run to set against this one, so the pattern of the opposed spins is in doubt. The list leaves out further states, from 0.0 up.", "Parallel spins gain 23 meV per Np by a distortion that changes the crystal's symmetry, to which an opposed order led, and the comparison allows for that. Much of that gain may come from another filling of the f orbitals, and not from the atoms' moves.", "In its magnetic order, a distortion shifts atoms by up to 0.01 Å, which is averaged out in the structure that is given."]}}